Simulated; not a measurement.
{"formula": "Os2Si3", "space_group": "Pbcn", "property": "relaxed structure and ground state", "method": {"name": "r²SCAN", "program": "dft", "spin_orbit_shift_from": {"band gap": "r²SCAN+SOC", "formation energy": "r²SCAN+SOC"}, "in_general": "The crystal is relaxed with density functional theory in a plane-wave PAW code, using r²SCAN, a meta-GGA functional, with spin. DFT starts from a learned potential's guess (PET-MAD or PET-OMat) where that lies near the starting structure, and from the starting structure too where the guess goes far. A few collinear magnetic orders are tried wherever a moment survives, and the relaxation keeps the starting symmetry unless such an order lowers it. All this is at 0 K, for perfectly ordered crystals, without zero-point energy, spin–orbit coupling, a Hubbard U or long-range dispersion forces."}, "values": {"volume_Å3_per_atom": 14.02, "density_g_per_cm3": 11.01, "formation_energy_eV_per_atom": -0.449, "cohesive_energy_eV_per_atom": 6.5, "band_gap_eV": 0.95, "least_direct_gap_eV": 0.95, "formation_energy_with_spin_orbit_eV_per_atom": -0.42, "band_gap_with_spin_orbit_eV": 0.86, "magnetic_order": "none"}, "structure": {"cell": {"a": 11.188, "b": 8.963, "c": 5.591}, "sites": [["Os", "4c", 0, 0.0374, 0.25], ["Os", "4c", 0, 0.577, 0.25], ["Os", "8d", 0.2449, 0.1871, 0.2377], ["Si", "8d", 0.0742, 0.2048, 0.9427], ["Si", "8d", 0.1324, 0.3965, 0.397], ["Si", "8d", 0.1804, 0.0636, 0.5895]], "relaxed_in": "r²SCAN", "starting_structure": "a calculated one from the Materials Project", "before_relaxation": {"space_group": "Pbcn", "cell": {"a": 11.195, "b": 8.966, "c": 5.598}, "sites": [["Os", "4c", 0, 0.0371, 0.25], ["Os", "4c", 0, 0.577, 0.25], ["Os", "8d", 0.2448, 0.1872, 0.2374], ["Si", "8d", 0.0745, 0.2043, 0.9418], ["Si", "8d", 0.1312, 0.3951, 0.397], ["Si", "8d", 0.1809, 0.0633, 0.5894]]}}, "notes_on_the_results": {"notes": ["Relaxed Os₂Si₃: space group Pbcn, 40 atoms in the primitive cell, 14.02 Å³ per atom, 11.01 g/cm³", "Neighbours: Os1 has 8 Si at 2.39 to 2.78 Å and 4 Os (2 at 2.87 and 2 at 3.05 Å). Os2 has 6 Si (2 at 2.34, 2 at 2.38 and 2 at 2.48 Å) and 4 Os (2 at 3.02 and 2 at 3.12 Å). Os3 has 8 Si (7 at 2.37 to 2.53 and 1 at 3.08 Å) and 4 Os (3 at 3.02 and 1 at 3.05 Å). Si1 has 5 Os at 2.38 to 2.56 Å and 3 Si (1 at 2.63, 1 at 2.72 and 1 at 2.81 Å). Si2 has 5 Os (4 at 2.34 to 2.48 and 1 at 3.08 Å) and 3 Si (1 at 2.73, 1 at 2.79 and 1 at 3.02 Å). Si3 has 5 Os at 2.37 to 2.78 Å and 4 Si at 2.63 to 2.81 Å.", "Formation energy: −0.449 eV per atom, from hcp Os (space group P6_3/mmc) and Si (space group Fd-3m).", "Cohesive energy: 6.50 eV per atom, from free atoms. The elements' own are Os 8.12, Si 4.67. The calculated values leave out spin–orbit coupling, which lowers the cohesive energy of this crystal by 0.17 eV per atom, to 6.33. That estimate combines the change in its formation energy with those in the elements' own cohesive energies.", "Magnetism: no moments survive from a start with parallel spins.", "Band gap (r²SCAN): 0.95 eV, direct, at Γ.", "Band gap in r²SCAN, with spin–orbit coupling: 0.86 eV, against 0.95 eV without it. With it the gap is direct, or nearly so.", "In r²SCAN the coupling raises the formation energy by 0.029 eV per atom, to −0.420."]}, "run_times": {"this_calculation": ["The learned potential PET-MAD, first guess at the structure, which DFT may not use (40 atoms): 28 s on 4 vCPUs (AMD EPYC).", "r²SCAN single point, 2 runs (40 atoms): 22 s (24 k-points) and 2.0 min (16 k-points, spin-polarised) on 4 vCPUs (Intel Xeon).", "r²SCAN single point, 2 runs (40 atoms): 17 s (90 k-points) and 21 s (96 k-points) on 16 vCPUs (AMD EPYC).", "r²SCAN relaxation, 2 runs (40 atoms): 12 s (32 k-points, 2 steps) and 15 s (16 k-points, 6 steps) on 16 vCPUs (AMD EPYC).", "r²SCAN single point with band energies, 3 runs (40 atoms, 54 k-points): from 11 s (bands at 9 k-points) to 35 s (bands at 69 k-points) on 16 vCPUs (AMD EPYC), summing to 58 s.", "r²SCAN+SOC single point with band energies (40 atoms, 24 k-points, bands at 13 k-points): 46 s on 16 vCPUs (AMD EPYC).", "Together these used 57 vCPU-minutes."]}}